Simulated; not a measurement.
{"formula": "BiAlSe", "space_group": "P2_1/m", "property": "refractive index and optical absorption", "method": {"name": "r²SCAN+rVV10 by independent particles, moved to HSE06's gap, without excitons, local fields, phonons or spin–orbit coupling", "program": "dft", "known_error": "In our test on PbTe, whose gap spin–orbit coupling nearly closes, this method falsely made it a solar cell of 28% efficiency."}, "notes": ["Local fields would lower the index and the absorption most for light polarised perpendicular to its layers. In our tests on four layered semiconductors, that index less the one within the layers was 0.2 to 0.6 too high, so a large birefringence may be half the real one, and a small one many times too small or of the wrong sign. If p, d or f levels of Bi form a band edge, spin–orbit coupling mixes them, which can shrink the spread between polarisations.", "The onsets share the error of HSE06's gap. In our tests on 56 compounds of Tl, Pb or Bi, HSE06 without spin–orbit coupling missed the measured gap by 0.5 eV on average, and was usually too wide.", "Coordinates of k are in the reciprocal axes of the conventional cell.", "The remaining notes are on the crystal's structure and ground state.", "The ground state's two gaps alone don't show whether spin–orbit coupling has inverted the bands.", "Without spin–orbit coupling, the gap in r²SCAN+rVV10 of a compound of Pb, Bi or Po can be far wider than the real one, as it is in PbTe and Bi₂Te₃.", "With spin–orbit coupling a gap in r²SCAN+rVV10 is usually too narrow, unless the bands are inverted, so it needn't be nearer the real one than the gap without."], "caution": "Some of these results are doubtful; see the notes after them.", "structure": {"cell": {"a": 6.231, "b": 3.983, "c": 7.489, "beta": 105.24}, "sites": [["Bi", "2e", 0.1863, 0.25, 0.0418], ["Al", "2e", 0.121, 0.25, 0.6678], ["Se", "2e", 0.7404, 0.25, 0.4661]], "relaxed_in": "r²SCAN+rVV10", "starting_structure": "a calculated one from the Alexandria database"}, "values": {"refractive_index_at_long_wavelengths": 3.09, "electronic_permittivity": 9.55, "refractive_index_at_589_nm": 3.58, "refractive_index_at_589_nm_by_polarisation": {"along b": 3.44, "at 43° from a": 3.48, "at 28° from c": 3.82}, "birefringence_at_long_wavelengths": 0.434, "birefringence_at_589_nm": 0.38, "abbe_number": null, "onset_of_direct_absorption_at_1_per_μm_eV": 1.15, "onset_above_band_gap_eV": 0.25, "onset_of_direct_absorption_at_10_per_μm_eV": 2.14, "direct_absorption_at_589_nm_per_μm": 9.1, "efficiency_of_an_ideal_solar_cell_0.5_μm_thick_by_direct_absorption_percent": 23.3}, "ground_state": {"method": "r²SCAN+rVV10", "program": "dft", "energy_above_hull_meV_per_atom": 52, "magnetic_order": "none"}, "notes_on_the_results": {"notes": ["Spin–orbit coupling takes much of HSE06's gap, so this spectrum, which lacks it, may be far from the real one.", "Every transition is moved up by 0.18 eV, which makes the least direct gap 1.13 eV, as in HSE06. The band gap in HSE06 is 0.90 eV, and without phonons nothing is absorbed between the two.", "The transition across r²SCAN+rVV10's least direct gap, at the zone-boundary point k = (0.5, 0, 0), is allowed: its Kane energy 2|p|²/m is 5.61 eV, as a mean over polarisations.", "Some polarisation reaches 1 per μm at 1.13 eV, and at 1.96 eV all of them do, a spread of 0.83 eV. The first polarisation lies along b and the last nearly perpendicular to the bc plane, 90° apart.", "Up to 8 eV, the mean ε₂, smoothed by 0.1 eV, has peaks of 12 at 3.3 eV and 11 at 4.5 eV.", "Light of 589 nm lies above the direct gap, so the index there is the real part of a complex one, which we haven't tested and which can change fast with the wavelength. The mean index rises by 0.2057 from 656 to 486 nm, for an Abbe number of 12.6, which doesn't count, since the crystal absorbs at or near those wavelengths.", "Sunlight (AM1.5G) offers 52.1 mA/cm² above the band gap of 0.90 eV, of which a film 500 nm thick on a mirror, with no reflection at its front, absorbs 41.4 by direct transitions. With only the radiative loss of a perfect absorber with that gap, a film's efficiency would be 23.3%.", "Spin–orbit coupling, which is left out, narrows the least direct gap by 0.59 eV, and may move the onsets by as much. The absorption at 589 nm could then be much stronger. A solar cell's efficiency could be far from this one.", "Spin–orbit coupling may invert these bands, which would make this spectrum's edge false."]}, "run_times": {"this_property": ["HSE06 single point with band energies (6 atoms, 80 k-points, bands at 8 k-points): 25 s on 16 vCPUs (AMD EPYC).", "r²SCAN+rVV10 single point with independent-particle optics, 2 runs (6 atoms, 180 k-points): 19 s (1 k-point for the optics, 11 empty bands) and 8.1 min (33 empty bands, k·p interpolation between the k-points) on 4 vCPUs (AMD EPYC).", "Together these used 40 vCPU-minutes."]}}